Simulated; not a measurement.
{"formula": "RbNa2NpBr6", "space_group": "R3", "property": "band gap", "method": {"name": "HSE06, without phonons or spin–orbit coupling", "program": "dft", "known_error": "We have no test on such magnets, and in our tests on four magnetic dioxides of actinides HSE06 missed the measured gap by 0.3 eV on average."}, "notes": ["Spin–orbit coupling, which is left out, splits a partly filled f shell, and may change this gap markedly.", "The remaining notes are on the crystal's structure and ground state.", "A partly filled 5f shell has several states in r²SCAN, and a calculation can end in one that is up to 0.1 eV per atom above the lowest, with another gap and another ranking of the magnetic orders.", "The ground state's moments on neptunium are the spins alone, without the orbital moments that spin–orbit coupling brings. The real moments on neptunium, and their order, may be quite different, or they may vanish.", "r²SCAN puts the filled 5f levels of neptunium too high and the empty ones too low, so the real gap may be much wider than r²SCAN's, as it was by 1.5 to 2 eV in our tests of three dioxides.", "r²SCAN+rVV10 can choose the wrong magnetic order, or give one to a crystal that really has none."], "caution": "The crystal's structure or ground state is in some doubt; see the notes after the results.", "values": {"band_gap_eV": 3.81, "gap_type": "direct", "valence_top_at": "Γ", "conduction_bottom_at": "Γ", "least_direct_gap_eV": 3.81, "band_gap_with_spin_orbit_eV": null}, "structure": {"cell": {"a": 7.538, "c": 20.601}, "sites": [["Rb", "3a", 0, 0, 0], ["Na", "3a", 0, 0, 0.2042], ["Na", "3a", 0, 0, 0.7196], ["Np", "3a", 0, 0, 0.5262], ["Br", "9b", 0.0032, 0.3283, 0.1222], ["Br", "9b", 0.0922, 0.7463, 0.2863]], "relaxed_in": "r²SCAN+rVV10", "starting_structure": "a calculated one from the Alexandria database"}, "ground_state": {"method": "r²SCAN+rVV10", "program": "dft", "energy_above_hull_meV_per_atom": 56, "band_gap_eV": 1.94, "band_gap_with_spin_orbit_eV": 1.89, "magnetic_order": "ferromagnetic", "kind_of_order_is_decided_in_this_method": false}, "notes_on_the_results": {"notes": ["Both edges belong to the majority spin.", "HSE06 with spin–orbit coupling isn't set up here for magnets. The change that the coupling makes in r²SCAN+rVV10 would leave a gap of 3.77 eV, but what it does to this partly filled shell there needn't hold in HSE06.", "The remaining notes are on the crystal's structure and ground state.", "The magnetic order is undecided, since the lowest states are too close to rank with confidence. The spins lie 7.5 Å or more apart and hardly couple, so they would be paramagnetic at all but the lowest temperatures."]}, "run_times": {"this_property": ["HSE06 single point with band energies, 2 runs (10 atoms, 25 k-points, bands at 4 k-points, spin-polarised): 99 s to 5.9 min each on 16 vCPUs.", "PBEsol+U single point, 3 runs (10 atoms, 2×2×2 k-mesh, spin-polarised): 8 to 84 s each on 4 vCPUs (Intel Xeon), summing to 2.0 min.", "PBEsol+U search for the lowest filling of the orbitals (10 atoms, 2×2×2 k-mesh, spin-polarised, light settings): 73 s on 4 vCPUs (Intel Xeon).", "Together these used 2.2 vCPU-hours."]}}